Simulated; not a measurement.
{"formula": "AgAlGe2O6", "space_group": "C2/c", "property": "surface energy and band edges", "of": {"face": "(1 1 -1)", "termination": "Ge, with AgO at 0.29 Å beneath it as cut"}, "method": {"name": "r²SCAN on a slab", "program": "dft"}, "notes": ["The slab is bare and stoichiometric. A learned potential (PET-OMat) chose its cut and starting positions, from which r²SCAN relaxed it, with its middle held.", "The remaining notes are on the crystal's structure and ground state.", "r²SCAN puts Cu's and Ag's filled d levels too high, so such a compound's gap is typically 0.8 to 1.5 eV too narrow, and can close."], "caution": "Some of these results are doubtful; see the notes after them.", "structure": {"cell": {"a": 9.997, "b": 10.932, "c": 5.432, "beta": 112.04}, "sites": [["Ag", "4e", 0, 0.0978, 0.25], ["Al", "4e", 0, 0.7855, 0.25], ["Ge", "8f", 0.1907, 0.417, 0.1875], ["O", "8f", 0.0928, 0.2894, 0.045], ["O", "8f", 0.1233, 0.1125, 0.6932], ["O", "8f", 0.1537, 0.4577, 0.4688]], "relaxed_in": "r²SCAN", "starting_structure": "a calculated one from the Alexandria database", "slab": {"atoms": 100, "thickness_A": 24.0, "surface_cell": {"a": 7.41, "b": 8.0, "gamma": 104.7}}}, "values": {"surface_energy_J_per_m2": null, "ionisation_energy_eV": null, "electron_affinity_eV": null}, "ground_state": {"method": "r²SCAN", "program": "dft", "energy_above_hull_meV_per_atom": 75, "magnetic_order": "none"}, "notes_on_the_results": {"notes": ["More than 3.5 Å below the face, neighbouring atoms move 0.5 Å against each other as the slab relaxes, so it may no longer be a piece of this crystal. So its figures are unreliable, and none is given as a value.", "The cut breaks 3.5 Ag–O (2.26 Å) and 3.5 Ge–O (1.76 Å) bonds per nm², besides 3.5 Ag–O (2.69 Å) contacts, for the two new faces together."], "on_the_method": {"known_error": "None applies, since it gives no value."}}, "run_times": {"this_property": ["The learned potential PET-OMat, first guess at the structure, which DFT may not use (20 atoms): 15 s on 4 vCPUs (AMD EPYC).", "The learned potential PET-OMat, screening and relaxations of candidate slabs, 3 runs (at most 128 atoms): from 3.1 min (1 face) to 16 min (15 faces) on 16 vCPUs, summing to 23 min.", "r²SCAN relaxation in a fixed cell, 8 runs (cell with vacuum): from 49 s (60 atoms, 9 k-points, 8 steps) to 3.2 min (80 atoms, 6 k-points, 16 steps) on 16 vCPUs, summing to 13 min.", "r²SCAN single point, 13 runs: from 17 s (40 atoms, 24 k-points) to 2.1 min (120 atoms, 12 k-points, cell with vacuum) on 16 vCPUs (Intel Xeon), summing to 8.5 min.", "r²SCAN single point, 2 runs (20 atoms, 45 k-points): 18 to 24 s each on 4 vCPUs (Intel Xeon).", "r²SCAN single point with band energies, 4 runs (cell with vacuum): from 73 s (80 atoms, 9 k-points, bands at 20 k-points) to 5.1 min (120 atoms, 12 k-points, bands at 17 k-points) on 16 vCPUs (Intel Xeon), summing to 11 min.", "r²SCAN single point with band energies, 2 runs (20 atoms, bands at 1 k-point): 11 s (36 k-points) and 12 s (24 k-points) on 4 vCPUs (Intel Xeon).", "HSE06 single point with band energies (20 atoms, 36 k-points, bands at 1 k-point): 35 s on 16 vCPUs (Intel Xeon).", "HSE06 single point, 2 runs (80 atoms, cell with vacuum): 4.0 min (4 k-points) and 4.6 min (6 k-points) on 16 vCPUs (Intel Xeon).", "Together these used 17 vCPU-hours.", "These runs were for 4 cuts of its faces together."]}}